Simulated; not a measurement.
{"formula": "C11H13Cl2N3OPt", "space_group": "P-1", "property": "band gap", "method": {"name": "HSE06, without phonons or spin–orbit coupling, but for the values that name the coupling", "program": "dft", "known_error": ""}, "notes": ["If this gap lies between the filled and the empty d levels of Pt, excitations within that shell can absorb light far below it.", "The change that spin–orbit coupling makes to the gap is from HSE06 made self-consistent with it.", "Coordinates of k are in the reciprocal axes of the conventional cell."], "structure": {"cell": {"a": 8.929, "b": 8.668, "c": 9.643, "alpha": 102.08, "beta": 99.94, "gamma": 110.4}, "sites": [["N", "2i", 0.0478, 0.184, 0.1202], ["N", "2i", 0.051, 0.2469, 0.0057], ["N", "2i", 0.0861, 0.3606, 0.7849], ["H", "2i", -0.0159, 0.4429, 0.6231], ["H", "2i", 0.0494, 0.839, 0.8325], ["H", "2i", 0.1331, 0.0668, 0.4815], ["H", "2i", 0.2056, 0.1073, 0.2525], ["H", "2i", 0.2332, 0.5183, 0.5247], ["H", "2i", 0.2187, 0.9242, 0.4], ["H", "2i", 0.3538, 0.1286, 0.5183], ["H", "2i", 0.3693, 0.8447, 0.7585], ["H", "2i", 0.4056, 0.2044, 0.0715], ["H", "2i", 0.414, 0.8477, 0.5835], ["H", "2i", 0.4676, 0.3552, 0.8606], ["H", "2i", 0.4825, 0.4791, 0.6513], ["H", "2i", 0.4914, 0.0401, 0.7281], ["Pt", "2i", 0.1053, 0.6948, 0.1216], ["C", "2i", 0.0937, 0.4251, 0.6705], ["C", "2i", 0.1884, 0.1605, 0.1625], ["C", "2i", 0.1958, 0.2653, 0.9734], ["C", "2i", 0.2193, 0.3346, 0.8517], ["C", "2i", 0.2337, 0.0236, 0.4994], ["C", "2i", 0.235, 0.9468, 0.6246], ["C", "2i", 0.233, 0.4675, 0.6182], ["C", "2i", 0.2869, 0.2102, 0.0707], ["C", "2i", 0.3631, 0.3765, 0.8052], ["C", "2i", 0.3702, 0.4448, 0.6876], ["C", "2i", 0.3859, 0.9157, 0.6779], ["O", "2i", 0.117, 0.9107, 0.6782], ["Cl", "2i", 0.275, 0.6289, 0.2871], ["Cl", "2i", 0.3059, 0.7709, -0.001]], "relaxed_in": "r²SCAN+rVV10", "starting_structure": "a measured one from the Crystallography Open Database"}, "values": {"band_gap_eV": 3.4, "gap_type": "indirect, but nearly direct", "valence_top_at": "zone-boundary point k = (0.5, −0.5, 0)", "conduction_bottom_at": "zone-boundary point k = (0, 0.5, −0.5)", "least_direct_gap_eV": 3.42, "least_direct_gap_at": "zone-boundary point k = (0, 0.5, −0.5)", "band_gap_with_spin_orbit_eV": 3.14, "least_direct_gap_with_spin_orbit_eV": 3.16}, "ground_state": {"method": "r²SCAN+rVV10", "program": "dft", "energy_above_hull_meV_per_atom": 233, "band_gap_eV": 2.5, "band_gap_with_spin_orbit_eV": 2.26, "magnetic_order": "none"}, "notes_on_the_results": {"notes": ["The remaining notes are on the crystal's structure and ground state.", "Its volume ends 6% smaller than in the measured structure from which it began. The calculation leaves out thermal and zero-point expansion."]}, "run_times": {"this_property": ["HSE06 single point with band energies, 2 runs (62 atoms): 37 s (8 k-points, bands at 1 k-point) and 58 s (18 k-points, bands at 6 k-points) on 32 vCPUs (Intel Xeon).", "HSE06+SOC single point with band energies (62 atoms, 8 k-points, bands at 1 k-point): 3.2 min on 32 vCPUs (Intel Xeon).", "Together these used 2.6 vCPU-hours."]}}